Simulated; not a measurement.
{"formula": "EuMgSi2O6", "space_group": "C2/c", "property": "band gap", "method": {"name": "HSE06, without phonons or spin–orbit coupling", "program": "our DFT code", "known_error": "In our tests on three rock-salt chalcogenides of divalent europium, HSE06's gap was 1 to 1.5 eV narrower than the measured one, and we have no test on its other compounds."}, "notes": ["The least direct gap is taken within one spin.", "With divalent europium this gap depends on the code: VASP's is usually about 0.3 eV narrower than our DFT code's.", "HSE06's band edges were sought on its k-mesh, at points where the ground state's bands lie at or near their edges, and where its own levels pointed to a narrower gap. So a place that symmetry doesn't fix is usually taken from those bands, and is only rough.", "HSE06 with spin–orbit coupling isn't set up here for magnets.", "Coordinates of k are in the reciprocal axes of the conventional cell.", "The remaining notes are on the crystal's structure and ground state.", "r²SCAN can make the volume of a compound of divalent Eu 5% too small.", "r²SCAN puts europium's filled 4f states too high, so the real gap may be much wider than r²SCAN's.", "r²SCAN can choose the wrong magnetic order, or give one to a crystal that really has none."], "caution": "The crystal's structure or ground state is in some doubt; see the notes after the results.", "structure": {"cell": {"a": 9.834, "b": 9.176, "c": 5.292, "beta": 104.86}, "sites": [["Eu", "4e", 0, 0.1945, 0.25], ["Mg", "4e", 0, 0.5923, 0.25], ["Si", "8f", 0.2177, 0.0915, 0.7862], ["O", "8f", 0.114, 0.4198, 0.136], ["O", "8f", 0.1444, 0.2457, 0.7074], ["O", "8f", 0.1551, 0.0147, 0.0201]], "relaxed_in": "r²SCAN", "starting_structure": "a guess, made by putting other elements into another crystal's structure, and relaxing or resizing it with learned potentials"}, "values": {"band_gap_eV": 2.89, "gap_type": "indirect, but nearly direct", "valence_top_at": "near k = (0.04, 0, 0.3)", "conduction_bottom_at": "Γ", "least_direct_gap_eV": 2.9, "least_direct_gap_at": "Γ", "band_gap_with_spin_orbit_eV": null}, "ground_state": {"method": "r²SCAN", "program": "our DFT code", "energy_above_hull_meV_per_atom": 0, "band_gap_eV": 0.75, "magnetic_order": "ferromagnetic", "kind_of_order_is_decided_in_this_method": false}, "notes_on_the_results": {"notes": ["Both edges belong to the majority spin.", "The remaining notes are on the crystal's structure and ground state.", "The magnetic order is undecided, since the lowest states are too close to rank with confidence.", "The gap depends on the order: in r²SCAN and on the same k-points, another state, with opposed spins and no net moment, has a gap that is 0.11 eV wider."]}, "run_times": {"this_property": ["Our DFT code, HSE06 single point with band energies (20 atoms, 36 k-points, bands at 6 k-points, spin-polarised): 21 s on 16 vCPUs (AMD EPYC)."]}}